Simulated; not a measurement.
{"formula": "ZrTi3Ni12", "space_group": "P4/mmm", "property": "optical response and colour of a metal", "method": {"name": "r²SCAN", "program": "dft", "known_error": "In our tests on 21 metals, its reflectance near 633 nm missed the measured one by 4 percentage points in the median, but by 19 to 28 in copper, TiN and AuAl₂, and in an earlier test by 38 in VN."}, "notes": ["The spectrum is that of independent particles, without local fields or spin–orbit coupling. The free electrons' damping isn't calculated, but taken as 0.1 eV. The transitions between bands are smeared by 0.1 eV, and their lifetimes, which would smooth peaks and dips, are left out.", "A reflectance is a flat surface's at normal incidence, and the colour is that of its mirror reflection in daylight. They and ε are means over polarisations. The film is free-standing and has that mean ε, and the sunlight is AM1.5G. The sphere is far smaller than the wavelength, and a value for a range is a mean over photon energy. The dip is the lowest clear local minimum from 390 to 750 nm, and its place is only rough.", "The lowest plasmon is taken as the first energy at which ε₁ rises through zero with an ε₂ under 2, or under 5 if that zero is sharp. The strongest peak of energy loss can lie far higher. Over 8 eV ε₁ often grazes zero, so the plasmon can be many eV wide, and another zero could have counted. Its energy hasn't been tested against measurement."], "structure": {"cell": {"a": 3.614, "c": 14.397}, "sites": [["Zr", "1a", 0, 0, 0], ["Ti", "1b", 0, 0, 0.5], ["Ti", "2g", 0, 0, 0.2548], ["Ni", "1c", 0.5, 0.5, 0], ["Ni", "1d", 0.5, 0.5, 0.5], ["Ni", "2h", 0.5, 0.5, 0.2549], ["Ni", "4i", 0, 0.5, 0.133], ["Ni", "4i", 0, 0.5, 0.3774]], "relaxed_in": "r²SCAN", "starting_structure": "a calculated one from the Alexandria database"}, "values": {"unscreened_plasma_energy_of_free_electrons_eV": 2.29, "least_unscreened_plasma_energy_over_polarisations_eV": 1.89, "polarisation_of_plasmon_and_onset": "across c", "lowest_plasmon_eV": 15.08, "interband_onset_eV": null, "reflectance_percent": {"450 nm": 67, "550 nm": 63, "633 nm": 69, "650 nm": 69}, "permittivity_at_633_nm": {"ε1": 0.05, "ε2": 58}, "dip_in_reflectance": {"wavelength_nm": 530, "reflectance_percent": 63}, "interband_ε2": {"0.5 eV": 3.9, "0.75 eV": 8.7, "1 eV": 21, "1.25 eV": 43, "1.5 eV": 49, "2 eV": 53, "3 eV": 25, "5 eV": 6.8}, "colour_CIELAB": {"L*": 85, "a*": 3, "b*": -2, "C*": 4}, "sunlight_absorbed_by_an_opaque_piece_percent": 37, "daylight_through_a_10_nm_film_percent": 9, "width_of_hyperbolic_range_eV": 0.0, "absorption_of_a_small_sphere_in_water_um2_per_um3": {"400 to 700 nm": 7.2, "700 to 1350 nm": 1.6}, "mean_interband_ε2_from_800_to_2500_nm": 26}, "ground_state": {"method": "r²SCAN", "program": "dft", "energy_above_hull_meV_per_atom": 31, "magnetic_order": "none"}, "notes_on_the_results": {"notes": ["The free electrons' plasma energy is 2.29 eV (2.5 across c and 1.9 along c). The plasmon is given for light polarised across c, where the crystal conducts best. That polarisation's ε₁ first rises through zero at 0.36 eV, but with an ε₂ of 15 that is too damped to count as a plasmon. The lowest zero that is sharp, or has little loss, is the plasmon at 15.08 eV.", "Up to 8 eV, the mean ε₂ of the transitions between bands has a local peak of 64 at 1.9 eV. For light polarised across c, the ε₂ of the transitions between bands is already over 1 at 0.3 eV, the lowest energy that is looked at, so no onset is given. A clear window, in which it stays under 1 just above the plasmon, is looked for only where the plasmon lies under 5 eV.", "At 633 nm, by axis, ε is −0.67 + 59i across c and 1.5 + 55i along c.", "The absorption of a small sphere of it in water has no strong, clear peak between 0.5 and 5 eV, but rises to 71 μm² per μm³ by 5 eV. The sphere's plasmon needs ε₁ near −3.5 and a small ε₂.", "From 2.16 eV to 2.33 eV, ε₁ is negative for one polarisation and positive for another. But to count as hyperbolic it has to be larger in size than ε₂ in both, and no such range is 0.05 eV wide. Within that stretch it comes nearest at 2.24 eV, where ε is −2.8 + 36i across c and 2.6 + 37i along c."]}, "run_times": {"this_property": ["r²SCAN single point with independent-particle optics (16 atoms, 288 k-points, 275 bands, k·p interpolation between the k-points): 9.7 min on 4 vCPUs (Intel Xeon)."]}}